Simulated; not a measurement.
{"material": "VIr₃ on BeTe(001)", "family": "metallic compounds on III–V and II–VI semiconductors", "design": {"semiconductor": "BeTe", "face": "(001)", "contact": "VIr3"}, "name": "VIr₃ on BeTe(001)", "semiconductor": "BeTe", "semiconductor_face": "(001)", "contact": "VIr3", "contact_structure": "relaxed from COD 1538096", "contact_space_group": "Pm-3m", "spin": "none, so any magnetic order is left out", "terminating_element": null, "segregated_element": null, "method": "Periodic cells of alternating semiconductor and contact, each with two interfaces and its own orientation of the contact, which takes the strain. The learned potential PET-MAD chose each cell's endings and arrangement. Our DFT code then relaxed all but the semiconductor's middle in r²SCAN (PAW, 480 eV). A barrier joins r²SCAN's Fermi level to the bulk's HSE06 band edges through the electrostatic potential in that middle, with spin–orbit coupling in the valence edge. It and the interface energy are means of the cell's two interfaces. The interface energy is against the bulk semiconductor and the strained contact, whose strain energy is the learned potential's, at the chemical potentials given, and against the pure element for any added atoms. A relaxation has settled once its forces are under 0.12 eV/Å and the next step promises under 0.03 eV, or once they are under 0.35 eV/Å and two steps have gained under 0.03 eV.", "check_against_measurements": {"summary": "This method failed its comparison with measurements on such contacts. Against 47 published barriers of cleanly laid contacts on III–V crystals, nearly all pure metals and two on an antimony-covered face, it was 0.30 eV off (root mean square), and 0.19 eV too low on average. The difference between two contacts on one crystal was 0.22 eV off, which is worse than the 0.17 eV of predicting none, though the difference between two semiconductors under one metal did beat that. These compounds, the ordered alloys and interface energies are unchecked. So these values are this method's, and aren't known to be a real contact's.", "properties": {}}, "notes": ["every interface is clean and at 0 K; the search lets the outer 3 to 4 Å of each crystal mix, which for a reactive metal can take up most or all of the contact, as that may be only 11 Å thick", "the search is short and can miss the lowest arrangement, and the barriers have no image lowering or band bending", "the k-mesh is shifted to leave out the zone's centre, so states at a band's very edge aren't sampled; a negative barrier means that the Fermi level lies in the band, and its size is rough", "VASP supplied the band edges' small steps from the k-mesh to the true extrema, and the spin–orbit shift", "the comparison with measurements above has no II–VI crystal; in a separate one, electron barriers on ZnS, ZnTe and CdTe were nearly 0.4 eV too low"], "caution": "Some of these results are doubtful; see the notes after them.", "electron_barrier_eV": 1.94, "hole_barrier_eV": 0.47, "hse06_band_gap_eV": 2.41, "interface_energy_J_per_m2": 1.45, "values_are": "means over the cells", "cells_without_a_result": 0, "barrier_standard_error_eV": 0.17, "barrier_standard_error_is": "from these cells' scatter", "chemical_potentials_against_the_elements_eV": {"Be": -0.47, "Te": -0.47, "V": -1.07, "Ir": -0.36}, "cells": [{"contact_face": "(100)", "contact_strains_percent": [5.1, 5.1], "area_angstrom2": 64.1, "formula": "Be36Ir44Te28V12", "electron_barrier_eV": 1.55, "hole_barrier_eV": 0.86, "interface_energy_J_per_m2": 1.11, "k_mesh": [4, 4, 1], "largest_force_eV_per_angstrom": 0.07, "relaxation_settled": true, "thickest_mixed_layer_angstrom": 0.0, "contact_atoms": 56, "contact_atoms_over_3.6_angstrom_from_the_semiconductors": 28, "structure_from_the_learned_potential": {"lattice_angstrom": [[8.005, 0.0, 0.0], [0.0, 8.005, 0.0], [-2.089, -2.077, 33.764]], "species": ["Ir", "Ir", "Ir", "Ir", "V", "V", "V", "V", "Ir", "Ir", "Ir", "Ir", "Ir", "Ir", "Ir", "Ir", "Be", "Be", "Be", "Be", "Be", "Be", "Te", "Te", "Te", "Te", "Be", "Be", "Be", "Be", "Te", "Te", "Te", "Te", "Be", "Be", "Be", "Be", "Te", "Te", "Te", "Te", "Be", "Be", "Be", "Be", "Te", "Te", "Te", "Te", "Be", "Be", "Be", "Be", "Te", "Te", "Te", "Te", "Be", "Be", "Be", "Be", "Te", "Te", "Te", "Te", "Be", "Be", "Be", "Be", "Te", "Te", "Te", "Te", "Be", "Be", "Be", "Be", "Be", "Be", "Ir", "Ir", "Ir", "Ir", "Ir", "Ir", "Ir", "Ir", "V", "V", "V", "V", "Ir", "Ir", "Ir", "Ir", "Ir", "Ir", "Ir", "Ir", "Ir", "Ir", "Ir", "Ir", "V", "V", "V", "V", "Ir", "Ir", "Ir", "Ir", "Ir", "Ir", "Ir", "Ir", "Ir", "Ir", "Ir", "Ir"], "cartesian_positions_angstrom": [[1.964, 2.338, -13.275], [2.037, 5.847, -13.267], [5.991, 6.19, -13.224], [6.051, 1.992, -13.226], [7.757, 8.133, -13.216], [4.281, 8.048, -13.216], [3.889, 4.121, -13.178], [0.121, 4.063, -13.175], [2.014, 8.093, -11.902], [0.026, 6.121, -11.541], [8.033, 2.065, -11.482], [4.004, 6.113, -11.485], [3.991, 2.054, -11.559], [6.014, 4.096, -11.513], [2.01, 4.094, -11.303], [6.019, 8.085, -11.146], [3.773, 8.114, -10.425], [0.263, 8.077, -10.415], [2.032, 1.876, -10.245], [1.993, 6.28, -10.266], [6.043, 6.006, -10.18], [5.964, 2.143, -10.252], [6.007, 3.996, -8.644], [2.005, 3.96, -8.609], [6.002, -0.083, -8.381], [1.996, -0.022, -8.325], [0.004, 4.006, -7.213], [4.0, 4.008, -7.212], [7.994, 8.016, -6.958], [4.003, 8.005, -6.964], [4.007, 5.96, -5.667], [4.009, 2.046, -5.671], [-0.003, 5.962, -5.67], [-0.005, 2.052, -5.666], [6.004, 2.001, -4.245], [6.004, 6.004, -4.245], [2.001, 2.001, -4.245], [2.001, 6.004, -4.245], [6.004, 4.002, -2.83], [6.004, 8.005, -2.83], [2.001, 4.002, -2.83], [2.001, 8.005, -2.83], [0.0, 0.0, -1.415], [0.0, 4.002, -1.415], [4.002, 0.0, -1.415], [4.002, 4.002, -1.415], [0.0, 2.001, 0.0], [0.0, 6.004, 0.0], [4.002, 2.001, 0.0], [4.002, 6.004, 0.0], [2.001, 6.004, 1.415], [2.001, 2.001, 1.415], [6.004, 6.004, 1.415], [6.004, 2.001, 1.415], [2.001, 8.005, 2.83], [2.001, 4.002, 2.83], [6.004, 8.005, 2.83], [6.004, 4.002, 2.83], [4.002, 4.002, 4.245], [4.002, 0.0, 4.245], [8.005, 4.002, 4.245], [8.005, 0.0, 4.245], [4.045, 5.998, 5.664], [4.043, 2.003, 5.669], [-0.05, 5.997, 5.669], [-0.052, 2.006, 5.668], [1.996, 5.993, 6.954], [1.989, 2.004, 6.96], [5.999, 2.0, 7.215], [5.994, 6.009, 7.213], [2.016, 7.996, 8.32], [2.07, 3.999, 8.378], [6.038, 0.001, 8.609], [6.01, 4.005, 8.646], [4.006, 3.976, 10.178], [7.877, 4.06, 10.244], [0.14, -0.018, 10.238], [3.736, 0.025, 10.263], [1.901, 6.258, 10.42], [1.938, 1.759, 10.416], [1.934, 4.011, 11.141], [5.927, 0.016, 11.301], [5.921, 4.014, 11.501], [3.906, 6.024, 11.478], [-0.051, 1.994, 11.47], [-0.042, 6.037, 11.556], [3.896, 1.997, 11.538], [1.924, 0.009, 11.9], [5.955, 1.903, 13.168], [5.896, 6.138, 13.17], [1.97, 5.742, 13.206], [1.883, 2.273, 13.206], [3.831, 4.035, 13.219], [0.013, 3.97, 13.22], [4.169, -0.018, 13.262], [7.68, 0.059, 13.272], [3.928, 6.011, 15.125], [3.928, 2.014, 15.002], [7.919, 6.016, 14.985], [7.919, 2.019, 15.172], [1.919, 0.012, 14.889], [1.922, 4.017, 15.171], [5.922, 0.016, 15.256], [5.928, 4.02, 14.972], [1.82, 6.122, 16.876], [2.031, 1.883, 16.865], [6.057, 5.908, 16.889], [5.798, 2.144, 16.878], [3.791, 0.074, 16.867], [3.994, 3.937, 16.88], [8.042, -0.108, 16.88], [7.863, 4.144, 16.893], [3.921, 6.016, 18.585], [3.92, 2.012, 18.789], [7.927, 6.022, 18.87], [7.926, 2.017, 18.504], [1.922, 0.024, 18.773], [1.926, 4.013, 18.638], [5.919, 0.023, 18.588], [5.924, 4.013, 18.758]]}, "structure_relaxed_in_r2scan": {"lattice_angstrom": [[8.005, 0.0, 0.0], [0.0, 8.005, 0.0], [-2.065, -2.044, 33.738]], "species": ["Ir", "Ir", "Ir", "Ir", "V", "V", "V", "V", "Ir", "Ir", "Ir", "Ir", "Ir", "Ir", "Ir", "Ir", "Be", "Be", "Be", "Be", "Be", "Be", "Te", "Te", "Te", "Te", "Be", "Be", "Be", "Be", "Te", "Te", "Te", "Te", "Be", "Be", "Be", "Be", "Te", "Te", "Te", "Te", "Be", "Be", "Be", "Be", "Te", "Te", "Te", "Te", "Be", "Be", "Be", "Be", "Te", "Te", "Te", "Te", "Be", "Be", "Be", "Be", "Te", "Te", "Te", "Te", "Be", "Be", "Be", "Be", "Te", "Te", "Te", "Te", "Be", "Be", "Be", "Be", "Be", "Be", "Ir", "Ir", "Ir", "Ir", "Ir", "Ir", "Ir", "Ir", "V", "V", "V", "V", "Ir", "Ir", "Ir", "Ir", "Ir", "Ir", "Ir", "Ir", "Ir", "Ir", "Ir", "Ir", "V", "V", "V", "V", "Ir", "Ir", "Ir", "Ir", "Ir", "Ir", "Ir", "Ir", "Ir", "Ir", "Ir", "Ir"], "cartesian_positions_angstrom": [[1.985, 2.328, -13.26], [2.013, 5.783, -13.256], [6.0, 6.114, -13.218], [6.024, 1.993, -13.214], [7.766, 8.08, -13.185], [4.253, 8.031, -13.179], [3.928, 4.07, -13.121], [0.07, 4.042, -13.119], [2.004, 8.057, -11.955], [0.021, 6.093, -11.522], [8.027, 2.018, -11.498], [3.99, 6.088, -11.498], [3.983, 2.014, -11.53], [6.007, 4.059, -11.41], [2.001, 4.053, -11.296], [6.006, 8.053, -11.203], [3.708, 8.068, -10.41], [0.301, 8.048, -10.406], [2.013, 1.826, -10.213], [1.999, 6.276, -10.224], [6.026, 6.005, -10.159], [5.99, 2.095, -10.193], [6.005, 4.014, -8.614], [2.002, 4.024, -8.61], [6.006, -0.003, -8.414], [2.004, 0.02, -8.292], [0.015, 4.016, -7.22], [3.99, 4.018, -7.22], [7.999, 8.02, -6.971], [4.012, 8.013, -6.97], [4.013, 5.97, -5.668], [4.012, 2.052, -5.673], [-0.01, 5.972, -5.671], [-0.009, 2.055, -5.67], [6.004, 2.001, -4.245], [6.004, 6.004, -4.245], [2.001, 2.001, -4.245], [2.001, 6.004, -4.245], [6.004, 4.002, -2.83], [6.004, 8.005, -2.83], [2.001, 4.002, -2.83], [2.001, 8.005, -2.83], [0.0, 0.0, -1.415], [0.0, 4.002, -1.415], [4.002, 0.0, -1.415], [4.002, 4.002, -1.415], [0.0, 2.001, 0.0], [0.0, 6.004, 0.0], [4.002, 2.001, 0.0], [4.002, 6.004, 0.0], [2.001, 6.004, 1.415], [2.001, 2.001, 1.415], [6.004, 6.004, 1.415], [6.004, 2.001, 1.415], [2.001, 8.005, 2.83], [2.001, 4.002, 2.83], [6.004, 8.005, 2.83], [6.004, 4.002, 2.83], [4.002, 4.002, 4.245], [4.002, 0.0, 4.245], [8.005, 4.002, 4.245], [8.005, 0.0, 4.245], [4.037, 5.994, 5.667], [4.034, 2.012, 5.67], [-0.05, 5.994, 5.671], [-0.052, 2.011, 5.669], [1.994, 5.998, 6.967], [1.986, 2.011, 6.97], [5.99, 1.991, 7.217], [5.989, 6.021, 7.218], [1.985, 8.005, 8.289], [2.007, 4.005, 8.411], [5.988, 0.005, 8.607], [5.992, 4.007, 8.61], [3.997, 3.992, 10.154], [7.906, 4.029, 10.192], [0.17, -0.001, 10.207], [3.726, 0.013, 10.221], [1.932, 6.31, 10.405], [1.951, 1.712, 10.402], [1.947, 4.012, 11.199], [5.946, 0.011, 11.292], [5.94, 4.011, 11.407], [3.912, 6.027, 11.494], [-0.023, 1.99, 11.493], [-0.019, 6.035, 11.527], [3.907, 1.992, 11.517], [1.943, 0.009, 11.949], [5.957, 1.943, 13.115], [5.929, 6.09, 13.117], [1.969, 5.766, 13.175], [1.918, 2.251, 13.181], [3.885, 4.018, 13.214], [0.002, 3.994, 13.21], [4.215, 0.0, 13.251], [7.672, 0.029, 13.257], [3.948, 6.008, 15.081], [3.954, 2.007, 15.027], [7.935, 6.014, 15.026], [7.941, 2.015, 15.122], [1.936, 0.007, 14.926], [1.94, 4.019, 15.111], [5.942, 0.007, 15.225], [5.948, 4.015, 15.017], [1.857, 6.095, 16.867], [2.019, 1.908, 16.854], [6.047, 5.937, 16.88], [5.841, 2.11, 16.867], [3.836, 0.051, 16.854], [3.994, 3.959, 16.867], [8.038, -0.088, 16.867], [7.903, 4.118, 16.88], [3.934, 6.013, 18.623], [3.937, 2.006, 18.717], [7.946, 6.018, 18.81], [7.946, 2.011, 18.508], [1.938, 0.019, 18.707], [1.945, 4.005, 18.654], [5.938, 0.012, 18.614], [5.946, 4.0, 18.707]]}}, {"contact_face": "(110)", "contact_strains_percent": [5.1, -0.9], "area_angstrom2": 64.1, "formula": "Be37Ir51Te33V15", "electron_barrier_eV": 1.88, "hole_barrier_eV": 0.53, "interface_energy_J_per_m2": 1.71, "rough_electron_barriers_at_the_semiconductors_upper_and_lower_faces_from_the_field_in_its_middle_eV": [1.31, 2.45], "k_mesh": [6, 2, 1], "largest_force_eV_per_angstrom": 0.115, "relaxation_settled": true, "thickest_mixed_layer_angstrom": 0.0, "contact_atoms": 66, "contact_atoms_over_3.6_angstrom_from_the_semiconductors": 43, "structure_from_the_learned_potential": {"lattice_angstrom": [[4.002, 4.002, 0.0], [-8.005, 8.005, 0.0], [-1.647, -0.311, 39.515]], "species": ["Ir", "Ir", "Ir", "Ir", "Ir", "Ir", "V", "V", "V", "Ir", "Ir", "Ir", "Ir", "Ir", "Ir", "Ir", "Ir", "Ir", "Be", "Be", "Be", "Be", "Te", "Te", "Be", "Te", "Te", "Te", "Be", "Be", "Be", "Te", "Te", "Te", "Te", "Be", "Be", "Be", "Be", "Te", "Te", "Te", "Te", "Be", "Be", "Be", "Be", "Te", "Te", "Te", "Te", "Be", "Be", "Be", "Be", "Te", "Te", "Te", "Te", "Be", "Be", "Be", "Be", "Te", "Te", "Te", "Te", "Be", "Be", "Be", "Be", "Te", "Te", "Te", "Te", "Be", "Be", "Be", "Be", "Te", "Te", "Te", "Te", "Be", "Be", "Be", "Be", "Be", "Ir", "Ir", "Ir", "Ir", "Ir", "Ir", "Ir", "V", "Ir", "Ir", "V", "V", "Ir", "Ir", "Ir", "Ir", "Ir", "Ir", "V", "V", "V", "Ir", "Ir", "Ir", "Ir", "Ir", "Ir", "Ir", "Ir", "Ir", "V", "V", "V", "Ir", "Ir", "Ir", "Ir", "Ir", "Ir", "Ir", "Ir", "Ir", "V", "V", "V", "Ir", "Ir", "Ir"], "cartesian_positions_angstrom": [[1.957, 1.999, -17.637], [-0.699, 4.671, -17.611], [3.957, 4.003, -17.62], [1.305, 6.674, -17.604], [-3.356, 7.352, -17.589], [-1.38, 9.324, -17.586], [1.578, 4.261, -16.413], [-1.102, 6.956, -16.378], [-3.747, 9.627, -16.369], [-5.7, 7.694, -16.349], [-3.029, 5.011, -16.342], [-0.345, 2.344, -16.322], [2.063, 2.028, -14.951], [-0.727, 4.654, -14.907], [1.313, 6.656, -14.891], [-3.395, 7.401, -14.88], [-1.425, 9.351, -14.876], [0.041, 0.005, -14.811], [-3.025, 4.912, -14.136], [-0.42, 2.286, -14.069], [-5.787, 7.702, -14.103], [-3.695, 9.727, -13.899], [1.581, 4.32, -13.532], [-0.994, 6.951, -13.495], [-7.824, 8.066, -12.576], [-4.393, 6.37, -12.55], [-3.996, 10.012, -11.306], [-0.042, 2.085, -11.284], [1.982, 2.023, -9.95], [-2.399, 9.991, -9.523], [-1.584, 2.027, -9.472], [-1.967, 7.922, -8.59], [-2.027, 4.096, -8.554], [-5.979, 8.061, -8.464], [1.98, 3.957, -8.436], [-0.001, 8.006, -7.124], [-3.9, 7.995, -7.101], [-0.1, 4.016, -7.075], [-7.998, 8.006, -7.025], [-0.005, 2.009, -5.642], [-0.006, 6.012, -5.657], [-3.999, 6.001, -5.666], [-3.991, 9.993, -5.65], [-6.004, 6.004, -4.245], [2.001, 2.001, -4.245], [2.001, 6.004, -4.245], [-2.001, 6.004, -4.245], [-6.004, 8.005, -2.83], [2.001, 4.002, -2.83], [-2.001, 4.002, -2.83], [-2.001, 8.005, -2.83], [0.0, 8.005, -1.415], [-4.002, 8.005, -1.415], [0.0, 0.0, -1.415], [0.0, 4.002, -1.415], [-4.002, 6.004, 0.0], [-4.002, 10.006, 0.0], [0.0, 2.001, 0.0], [0.0, 6.004, 0.0], [2.001, 6.004, 1.415], [-2.001, 6.004, 1.415], [-2.001, 10.006, 1.415], [2.001, 2.001, 1.415], [-2.001, 4.002, 2.83], [-2.001, 8.005, 2.83], [-6.004, 8.005, 2.83], [2.001, 4.002, 2.83], [0.0, 0.0, 4.245], [0.0, 4.002, 4.245], [-4.002, 4.002, 4.245], [-4.002, 8.005, 4.245], [-0.008, 1.989, 5.679], [0.007, 6.013, 5.682], [-3.972, 6.004, 5.659], [-4.037, 10.003, 5.665], [-6.003, 6.013, 6.97], [-1.982, 5.979, 7.119], [-1.998, 2.001, 7.131], [1.968, 2.022, 7.123], [-1.974, 8.098, 8.496], [1.929, 4.003, 8.502], [-1.918, 3.997, 8.504], [-6.037, 7.907, 8.519], [0.005, 4.073, 10.104], [-2.896, 6.573, 10.261], [-5.057, 9.409, 10.272], [-3.488, 11.155, 10.305], [-4.524, 4.759, 10.304], [2.376, 3.586, 11.089], [-2.936, 8.907, 11.073], [-2.385, 4.368, 11.1], [-5.023, 7.07, 11.089], [-0.523, 6.321, 11.224], [0.388, 1.773, 11.238], [1.934, 5.973, 12.475], [0.017, 4.05, 12.513], [-7.35, 7.367, 12.55], [-4.636, 4.727, 12.582], [-5.479, 9.307, 12.592], [-2.755, 6.574, 12.605], [-3.013, 9.016, 13.796], [2.307, 3.663, 13.8], [-2.312, 4.317, 13.81], [-5.026, 7.037, 13.813], [-0.34, 6.389, 13.85], [0.25, 1.657, 13.86], [-0.76, 8.625, 15.189], [-3.411, 11.284, 15.183], [1.898, 5.93, 15.122], [-2.679, 6.691, 15.181], [-5.352, 9.368, 15.18], [-0.001, 4.035, 15.184], [-2.342, 4.354, 16.522], [-5.022, 7.023, 16.512], [0.313, 1.691, 16.52], [-0.349, 6.364, 16.522], [-3.02, 9.022, 16.509], [2.324, 3.69, 16.52], [-2.758, 6.59, 17.851], [-5.446, 9.272, 17.85], [-0.096, 3.934, 17.841], [-4.673, 4.706, 17.864], [-7.339, 7.372, 17.862], [-2.007, 2.035, 17.867], [-0.346, 6.371, 19.22], [-3.011, 9.031, 19.213], [2.322, 3.689, 19.204], [-2.356, 4.357, 19.218], [-5.018, 7.024, 19.216], [0.316, 1.684, 19.215], [-0.769, 8.621, 20.516], [-3.424, 11.271, 20.525], [1.918, 5.939, 20.524], [-2.671, 6.704, 20.555], [-5.337, 9.373, 20.545], [-0.007, 4.043, 20.543]]}, "structure_relaxed_in_r2scan": {"lattice_angstrom": [[4.002, 4.002, 0.0], [-8.005, 8.005, 0.0], [-1.669, -0.308, 39.397]], "species": ["Ir", "Ir", "Ir", "Ir", "Ir", "Ir", "V", "V", "V", "Ir", "Ir", "Ir", "Ir", "Ir", "Ir", "Ir", "Ir", "Ir", "Be", "Be", "Be", "Be", "Te", "Te", "Be", "Te", "Te", "Te", "Be", "Be", "Be", "Te", "Te", "Te", "Te", "Be", "Be", "Be", "Be", "Te", "Te", "Te", "Te", "Be", "Be", "Be", "Be", "Te", "Te", "Te", "Te", "Be", "Be", "Be", "Be", "Te", "Te", "Te", "Te", "Be", "Be", "Be", "Be", "Te", "Te", "Te", "Te", "Be", "Be", "Be", "Be", "Te", "Te", "Te", "Te", "Be", "Be", "Be", "Be", "Te", "Te", "Te", "Te", "Be", "Be", "Be", "Be", "Be", "Ir", "Ir", "Ir", "Ir", "Ir", "Ir", "Ir", "V", "Ir", "Ir", "V", "V", "Ir", "Ir", "Ir", "Ir", "Ir", "Ir", "V", "V", "V", "Ir", "Ir", "Ir", "Ir", "Ir", "Ir", "Ir", "Ir", "Ir", "V", "V", "V", "Ir", "Ir", "Ir", "Ir", "Ir", "Ir", "Ir", "Ir", "Ir", "V", "V", "V", "Ir", "Ir", "Ir"], "cartesian_positions_angstrom": [[1.995, 2.008, -17.569], [-0.668, 4.686, -17.543], [3.952, 3.976, -17.56], [1.289, 6.647, -17.535], [-3.332, 7.356, -17.521], [-1.368, 9.288, -17.53], [1.642, 4.282, -16.32], [-1.06, 6.977, -16.306], [-3.672, 9.674, -16.302], [-5.72, 7.632, -16.322], [-3.016, 5.008, -16.272], [-0.322, 2.352, -16.279], [2.081, 1.935, -14.911], [-0.721, 4.653, -14.867], [1.357, 6.65, -14.847], [-3.484, 7.454, -14.826], [-1.394, 9.306, -14.822], [0.055, 0.002, -14.77], [-2.946, 4.889, -14.019], [-0.366, 2.294, -13.981], [-5.808, 7.622, -14.033], [-3.652, 9.789, -13.822], [1.604, 4.263, -13.498], [-0.934, 6.926, -13.458], [-7.852, 8.031, -12.516], [-4.339, 6.308, -12.497], [-3.99, 9.971, -11.268], [-0.043, 2.066, -11.258], [1.983, 2.022, -9.916], [-2.362, 10.004, -9.521], [-1.602, 2.01, -9.464], [-1.961, 7.928, -8.576], [-2.04, 4.093, -8.565], [-5.972, 8.065, -8.45], [1.968, 3.955, -8.424], [-0.0, 8.012, -7.113], [-3.897, 8.0, -7.088], [-0.11, 4.015, -7.07], [-7.998, 8.009, -7.02], [-0.007, 2.013, -5.639], [-0.007, 6.016, -5.655], [-3.996, 6.008, -5.659], [-3.993, 10.0, -5.647], [-6.004, 6.004, -4.245], [2.001, 2.001, -4.245], [2.001, 6.004, -4.245], [-2.001, 6.004, -4.245], [-6.004, 8.005, -2.83], [2.001, 4.002, -2.83], [-2.001, 4.002, -2.83], [-2.001, 8.005, -2.83], [0.0, 8.005, -1.415], [-4.002, 8.005, -1.415], [0.0, 0.0, -1.415], [0.0, 4.002, -1.415], [-4.002, 6.004, 0.0], [-4.002, 10.006, 0.0], [0.0, 2.001, 0.0], [0.0, 6.004, 0.0], [2.001, 6.004, 1.415], [-2.001, 6.004, 1.415], [-2.001, 10.006, 1.415], [2.001, 2.001, 1.415], [-2.001, 4.002, 2.83], [-2.001, 8.005, 2.83], [-6.004, 8.005, 2.83], [2.001, 4.002, 2.83], [0.0, 0.0, 4.245], [0.0, 4.002, 4.245], [-4.002, 4.002, 4.245], [-4.002, 8.005, 4.245], [-0.011, 1.99, 5.678], [0.008, 6.014, 5.679], [-3.967, 6.008, 5.655], [-4.039, 10.003, 5.664], [-6.001, 6.008, 6.952], [-1.977, 5.978, 7.106], [-2.0, 2.003, 7.125], [1.969, 2.026, 7.11], [-1.938, 8.107, 8.481], [1.924, 4.005, 8.484], [-1.924, 4.003, 8.483], [-6.067, 7.899, 8.489], [-0.001, 4.061, 10.11], [-2.938, 6.586, 10.262], [-5.039, 9.415, 10.263], [-3.496, 11.146, 10.305], [-4.519, 4.847, 10.311], [2.361, 3.582, 11.071], [-2.913, 8.891, 11.034], [-2.378, 4.4, 11.076], [-5.069, 7.112, 11.048], [-0.463, 6.343, 11.18], [0.367, 1.729, 11.19], [1.967, 5.998, 12.501], [-0.004, 4.04, 12.509], [-7.354, 7.365, 12.559], [-4.659, 4.701, 12.583], [-5.432, 9.354, 12.578], [-2.691, 6.63, 12.588], [-3.035, 9.004, 13.748], [2.275, 3.644, 13.757], [-2.303, 4.382, 13.757], [-5.008, 7.044, 13.756], [-0.351, 6.343, 13.789], [0.299, 1.694, 13.793], [-0.703, 8.693, 15.164], [-3.373, 11.322, 15.164], [1.951, 5.99, 15.105], [-2.695, 6.681, 15.148], [-5.341, 9.367, 15.144], [-0.011, 4.024, 15.157], [-2.364, 4.344, 16.477], [-5.02, 7.025, 16.478], [0.312, 1.678, 16.475], [-0.355, 6.363, 16.479], [-3.021, 9.013, 16.471], [2.328, 3.686, 16.473], [-2.701, 6.651, 17.817], [-5.395, 9.34, 17.817], [-0.032, 4.013, 17.806], [-4.682, 4.698, 17.821], [-7.353, 7.351, 17.812], [-2.025, 2.014, 17.824], [-0.348, 6.368, 19.177], [-3.022, 9.019, 19.158], [2.319, 3.688, 19.156], [-2.37, 4.34, 19.167], [-5.017, 7.022, 19.156], [0.306, 1.673, 19.164], [-0.707, 8.684, 20.483], [-3.382, 11.323, 20.47], [1.965, 5.99, 20.483], [-2.689, 6.679, 20.489], [-5.347, 9.36, 20.469], [-0.018, 4.029, 20.487]]}}, {"contact_face": "(100)", "contact_strains_percent": [5.1, 5.1], "area_angstrom2": 80.1, "formula": "Be52Ir55Te46V15", "electron_barrier_eV": 2.38, "hole_barrier_eV": 0.03, "interface_energy_J_per_m2": 1.2, "k_mesh": [4, 4, 1], "largest_force_eV_per_angstrom": 0.08, "relaxation_settled": true, "thickest_mixed_layer_angstrom": 0.0, "contact_atoms": 70, "contact_atoms_over_3.6_angstrom_from_the_semiconductors": 34, "structure_from_the_learned_potential": {"lattice_angstrom": [[4.002, 8.005, 0.0], [-8.005, 4.002, 0.0], [1.169, -3.554, 39.989]], "species": ["Ir", "Ir", "V", "Ir", "Ir", "V", "Ir", "V", "V", "V", "Ir", "Ir", "Ir", "Ir", "Ir", "Ir", "Ir", "Ir", "Ir", "Ir", "Be", "Be", "Be", "Be", "Be", "Be", "Be", "Be", "Te", "Te", "Te", "Te", "Te", "Te", "Be", "Be", "Be", "Te", "Te", "Te", "Te", "Te", "Be", "Be", "Be", "Be", "Be", "Te", "Te", "Te", "Te", "Te", "Be", "Be", "Be", "Be", "Be", "Te", "Te", "Te", "Te", "Te", "Be", "Be", "Be", "Be", "Be", "Te", "Te", "Te", "Te", "Te", "Be", "Be", "Be", "Be", "Be", "Te", "Te", "Te", "Te", "Te", "Be", "Be", "Be", "Be", "Be", "Te", "Te", "Te", "Te", "Te", "Be", "Be", "Be", "Be", "Be", "Te", "Te", "Te", "Te", "Te", "Be", "Be", "Be", "Te", "Te", "Te", "Te", "Te", "Be", "Be", "Be", "Be", "Be", "Be", "Be", "Be", "Ir", "Ir", "Ir", "Ir", "Ir", "Ir", "Ir", "Ir", "Ir", "Ir", "V", "V", "V", "V", "Ir", "V", "Ir", "Ir", "Ir", "Ir", "Ir", "Ir", "Ir", "Ir", "Ir", "Ir", "Ir", "Ir", "Ir", "Ir", "V", "V", "V", "V", "V", "Ir", "Ir", "Ir", "Ir", "Ir", "Ir", "Ir", "Ir", "Ir", "Ir", "Ir", "Ir", "Ir", "Ir", "Ir"], "cartesian_positions_angstrom": [[0.33, 4.699, -16.471], [-5.398, 5.214, -16.521], [-4.924, 8.409, -16.543], [3.513, 7.038, -16.473], [-1.847, 7.865, -16.456], [-2.276, 4.922, -16.522], [-2.873, 2.088, -16.455], [-0.094, 1.737, -16.504], [-1.661, 10.574, -16.505], [0.736, 7.391, -16.427], [-3.67, 6.595, -15.052], [1.574, 2.979, -14.805], [-0.858, 6.136, -14.462], [1.98, 5.732, -14.607], [-3.298, 9.362, -14.692], [1.136, 0.194, -14.613], [-4.039, 3.812, -14.716], [-1.228, 3.38, -14.711], [2.356, 8.59, -14.523], [-0.471, 9.026, -14.453], [-4.79, 7.919, -13.531], [-5.153, 5.464, -13.53], [-1.667, 10.747, -13.487], [-2.224, 7.691, -13.516], [-2.695, 5.207, -13.526], [0.419, 4.38, -13.404], [0.124, 1.909, -13.414], [0.727, 7.358, -13.424], [3.576, 6.962, -12.769], [-2.758, 2.365, -12.827], [-1.511, 9.194, -11.694], [-0.069, 5.914, -11.627], [-4.147, 6.294, -11.374], [0.118, 1.969, -11.031], [-2.052, 6.049, -9.937], [-5.926, 6.002, -9.611], [-1.598, 1.967, -9.436], [2.011, 4.113, -8.497], [-5.964, 3.884, -8.512], [1.973, 7.902, -8.525], [-2.013, 7.996, -8.514], [-2.048, 4.072, -8.485], [-4.03, 8.001, -7.101], [-7.983, 3.999, -7.139], [0.062, 4.016, -7.081], [0.0, 8.001, -7.114], [-4.081, 4.013, -7.046], [-0.0, 9.996, -5.65], [-4.003, 6.011, -5.632], [-3.993, 10.01, -5.653], [-0.006, 1.997, -5.66], [-0.003, 6.011, -5.642], [2.001, 6.004, -4.245], [-2.001, 2.001, -4.245], [-2.001, 6.004, -4.245], [-2.001, 10.006, -4.245], [-6.004, 6.004, -4.245], [2.001, 8.005, -2.83], [-2.001, 4.002, -2.83], [-2.001, 8.005, -2.83], [-6.004, 4.002, -2.83], [-6.004, 8.005, -2.83], [-4.002, 8.005, -1.415], [0.0, 0.0, -1.415], [0.0, 4.002, -1.415], [0.0, 8.005, -1.415], [-4.002, 4.002, -1.415], [-4.002, 10.006, 0.0], [0.0, 2.001, 0.0], [0.0, 6.004, 0.0], [0.0, 10.006, 0.0], [-4.002, 6.004, 0.0], [-2.001, 6.004, 1.415], [-2.001, 10.006, 1.415], [-6.004, 6.004, 1.415], [2.001, 6.004, 1.415], [-2.001, 2.001, 1.415], [-2.001, 8.005, 2.83], [-6.004, 4.002, 2.83], [-6.004, 8.005, 2.83], [2.001, 8.005, 2.83], [-2.001, 4.002, 2.83], [0.0, 4.002, 4.245], [0.0, 8.005, 4.245], [-4.002, 4.002, 4.245], [-4.002, 8.005, 4.245], [4.002, 8.005, 4.245], [-0.019, 6.005, 5.646], [-0.003, 10.007, 5.647], [-3.977, 6.0, 5.647], [-4.0, 10.001, 5.647], [-0.013, 2.002, 5.635], [-6.006, 5.927, 7.031], [1.99, 6.075, 7.057], [-2.007, 9.982, 7.124], [-2.003, 2.031, 7.119], [-1.992, 5.989, 7.162], [-5.878, 3.999, 8.472], [1.882, 8.03, 8.478], [1.966, 3.981, 8.418], [-1.924, 7.981, 8.561], [-2.067, 4.003, 8.586], [0.008, -0.017, 9.52], [-3.997, 8.087, 9.695], [-0.036, 3.906, 9.827], [-4.014, 10.107, 11.029], [-0.022, 1.862, 11.225], [-4.136, 6.122, 11.406], [0.35, 5.749, 11.494], [-0.061, 9.867, 12.452], [2.469, 6.548, 13.099], [-6.6, 4.973, 13.12], [-3.046, 10.228, 13.182], [-1.243, 1.33, 13.199], [-3.274, 7.541, 13.188], [-0.608, 7.038, 13.171], [1.998, 3.941, 13.226], [-3.619, 4.614, 13.177], [-4.908, 6.228, 14.186], [-5.329, 3.425, 14.253], [1.124, 8.233, 14.283], [-1.688, 8.65, 14.296], [0.693, 5.43, 14.246], [-2.475, 3.044, 14.336], [0.31, 2.651, 14.287], [-2.065, 5.786, 14.383], [-4.488, 9.04, 14.598], [3.895, 7.804, 14.552], [1.765, 3.762, 16.127], [-3.742, 4.665, 16.124], [-0.497, 7.036, 16.146], [-1.307, 1.515, 16.152], [-6.376, 5.106, 16.115], [-2.683, 10.252, 16.19], [-0.072, 9.853, 16.135], [2.081, 6.639, 16.156], [-3.193, 7.321, 16.147], [-0.841, 4.191, 16.141], [0.314, 2.624, 18.036], [-2.075, 5.812, 18.018], [-4.481, 9.032, 17.87], [1.1, 8.261, 18.02], [-5.269, 3.443, 17.991], [-4.88, 6.222, 18.016], [0.69, 5.414, 18.061], [-1.661, 8.646, 18.007], [3.918, 7.83, 17.872], [-2.485, 3.035, 17.991], [-5.984, 7.909, 19.766], [-0.479, 7.012, 19.827], [-2.955, 10.248, 19.774], [-1.328, 1.464, 19.851], [-3.634, 4.57, 19.87], [-6.519, 4.964, 19.822], [-0.967, 4.201, 19.868], [-3.315, 7.452, 19.796], [2.39, 6.64, 19.785], [-0.046, 9.896, 19.876], [0.331, 2.644, 21.632], [-2.081, 5.857, 21.678], [-4.492, 9.036, 21.651], [1.129, 8.209, 21.664], [-5.302, 3.446, 21.73], [-4.907, 6.256, 21.621], [0.742, 5.445, 21.602], [-1.708, 8.614, 21.61], [3.915, 7.816, 21.686], [-2.484, 3.041, 21.829]]}, "structure_relaxed_in_r2scan": {"lattice_angstrom": [[4.002, 8.005, 0.0], [-8.005, 4.002, 0.0], [1.133, -3.561, 39.934]], "species": ["Ir", "Ir", "V", "Ir", "Ir", "V", "Ir", "V", "V", "V", "Ir", "Ir", "Ir", "Ir", "Ir", "Ir", "Ir", "Ir", "Ir", "Ir", "Be", "Be", "Be", "Be", "Be", "Be", "Be", "Be", "Te", "Te", "Te", "Te", "Te", "Te", "Be", "Be", "Be", "Te", "Te", "Te", "Te", "Te", "Be", "Be", "Be", "Be", "Be", "Te", "Te", "Te", "Te", "Te", "Be", "Be", "Be", "Be", "Be", "Te", "Te", "Te", "Te", "Te", "Be", "Be", "Be", "Be", "Be", "Te", "Te", "Te", "Te", "Te", "Be", "Be", "Be", "Be", "Be", "Te", "Te", "Te", "Te", "Te", "Be", "Be", "Be", "Be", "Be", "Te", "Te", "Te", "Te", "Te", "Be", "Be", "Be", "Be", "Be", "Te", "Te", "Te", "Te", "Te", "Be", "Be", "Be", "Te", "Te", "Te", "Te", "Te", "Be", "Be", "Be", "Be", "Be", "Be", "Be", "Be", "Ir", "Ir", "Ir", "Ir", "Ir", "Ir", "Ir", "Ir", "Ir", "Ir", "V", "V", "V", "V", "Ir", "V", "Ir", "Ir", "Ir", "Ir", "Ir", "Ir", "Ir", "Ir", "Ir", "Ir", "Ir", "Ir", "Ir", "Ir", "V", "V", "V", "V", "V", "Ir", "Ir", "Ir", "Ir", "Ir", "Ir", "Ir", "Ir", "Ir", "Ir", "Ir", "Ir", "Ir", "Ir", "Ir"], "cartesian_positions_angstrom": [[0.349, 4.641, -16.464], [-5.344, 5.23, -16.525], [-4.911, 8.298, -16.513], [3.554, 7.024, -16.483], [-1.836, 7.772, -16.451], [-2.307, 4.952, -16.493], [-2.865, 2.058, -16.456], [-0.004, 1.725, -16.478], [-1.61, 10.604, -16.477], [0.746, 7.36, -16.423], [-3.641, 6.574, -14.985], [1.614, 2.958, -14.764], [-0.85, 6.096, -14.415], [2.009, 5.72, -14.674], [-3.265, 9.331, -14.76], [1.164, 0.161, -14.62], [-3.999, 3.786, -14.701], [-1.197, 3.331, -14.76], [2.386, 8.56, -14.564], [-0.445, 9.008, -14.494], [-4.741, 7.88, -13.45], [-5.129, 5.436, -13.486], [-1.646, 10.71, -13.432], [-2.182, 7.737, -13.456], [-2.762, 5.261, -13.381], [0.453, 4.351, -13.399], [0.167, 1.892, -13.367], [0.752, 7.334, -13.436], [3.613, 6.897, -12.817], [-2.721, 2.342, -12.843], [-1.431, 9.21, -11.558], [-0.076, 5.871, -11.628], [-4.147, 6.264, -11.302], [0.113, 1.884, -10.998], [-2.038, 5.999, -9.96], [-5.949, 5.976, -9.622], [-1.622, 1.949, -9.43], [1.994, 4.072, -8.47], [-5.981, 3.892, -8.454], [1.97, 7.874, -8.511], [-1.996, 7.974, -8.548], [-2.049, 4.055, -8.475], [-4.029, 8.016, -7.108], [-8.003, 3.992, -7.105], [0.043, 4.015, -7.059], [0.015, 8.013, -7.105], [-4.068, 4.012, -7.03], [0.002, 9.996, -5.648], [-3.996, 6.02, -5.644], [-3.997, 10.002, -5.655], [-0.008, 1.999, -5.655], [-0.011, 6.016, -5.649], [2.001, 6.004, -4.245], [-2.001, 2.001, -4.245], [-2.001, 6.004, -4.245], [-2.001, 10.006, -4.245], [-6.004, 6.004, -4.245], [2.001, 8.005, -2.83], [-2.001, 4.002, -2.83], [-2.001, 8.005, -2.83], [-6.004, 4.002, -2.83], [-6.004, 8.005, -2.83], [-4.002, 8.005, -1.415], [0.0, 0.0, -1.415], [0.0, 4.002, -1.415], [0.0, 8.005, -1.415], [-4.002, 4.002, -1.415], [-4.002, 10.006, 0.0], [0.0, 2.001, 0.0], [0.0, 6.004, 0.0], [0.0, 10.006, 0.0], [-4.002, 6.004, 0.0], [-2.001, 6.004, 1.415], [-2.001, 10.006, 1.415], [-6.004, 6.004, 1.415], [2.001, 6.004, 1.415], [-2.001, 2.001, 1.415], [-2.001, 8.005, 2.83], [-6.004, 4.002, 2.83], [-6.004, 8.005, 2.83], [2.001, 8.005, 2.83], [-2.001, 4.002, 2.83], [0.0, 4.002, 4.245], [0.0, 8.005, 4.245], [-4.002, 4.002, 4.245], [-4.002, 8.005, 4.245], [4.002, 8.005, 4.245], [-0.003, 6.006, 5.649], [0.007, 10.014, 5.66], [-3.978, 6.006, 5.645], [-3.992, 10.005, 5.65], [-0.008, 2.009, 5.639], [-6.004, 5.963, 7.017], [2.007, 6.056, 7.055], [-1.995, 9.994, 7.108], [-1.998, 2.05, 7.12], [-1.987, 6.004, 7.125], [-5.894, 4.03, 8.44], [1.965, 8.037, 8.467], [1.98, 3.986, 8.419], [-1.915, 7.986, 8.521], [-2.015, 4.039, 8.569], [0.042, 0.005, 9.618], [-3.99, 8.067, 9.706], [0.018, 3.974, 9.881], [-3.851, 10.086, 10.971], [-0.039, 1.944, 11.288], [-4.182, 6.06, 11.37], [0.464, 5.88, 11.447], [-0.057, 9.833, 12.507], [2.488, 6.519, 12.998], [-6.544, 4.924, 13.119], [-3.021, 10.199, 13.146], [-1.31, 1.309, 13.194], [-3.224, 7.448, 13.186], [-0.675, 6.968, 13.178], [1.97, 3.889, 13.226], [-3.556, 4.592, 13.166], [-4.883, 6.187, 14.193], [-5.307, 3.382, 14.324], [1.102, 8.206, 14.356], [-1.69, 8.61, 14.35], [0.688, 5.413, 14.251], [-2.507, 3.008, 14.41], [0.299, 2.596, 14.238], [-2.085, 5.763, 14.477], [-4.495, 9.0, 14.496], [3.89, 7.77, 14.477], [1.792, 3.776, 16.093], [-3.797, 4.634, 16.121], [-0.46, 7.007, 16.158], [-1.318, 1.427, 16.119], [-6.415, 5.078, 16.106], [-2.807, 10.176, 16.155], [-0.092, 9.792, 16.17], [2.159, 6.596, 16.161], [-3.232, 7.37, 16.176], [-0.802, 4.121, 16.133], [0.314, 2.58, 17.998], [-2.086, 5.758, 17.972], [-4.47, 9.005, 17.949], [1.101, 8.213, 18.015], [-5.294, 3.411, 17.974], [-4.88, 6.168, 17.986], [0.7, 5.365, 18.008], [-1.697, 8.62, 18.005], [3.913, 7.802, 17.921], [-2.485, 3.004, 17.973], [-6.053, 7.852, 19.773], [-0.514, 6.975, 19.81], [-2.959, 10.248, 19.776], [-1.309, 1.422, 19.819], [-3.659, 4.593, 19.819], [-6.52, 4.958, 19.803], [-0.941, 4.178, 19.819], [-3.306, 7.361, 19.791], [2.359, 6.6, 19.785], [-0.054, 9.855, 19.826], [0.331, 2.609, 21.607], [-2.073, 5.789, 21.669], [-4.507, 8.985, 21.609], [1.123, 8.175, 21.625], [-5.312, 3.405, 21.666], [-4.908, 6.21, 21.615], [0.731, 5.399, 21.582], [-1.701, 8.558, 21.572], [3.914, 7.764, 21.656], [-2.472, 2.997, 21.726]]}}, {"contact_face": "(111)", "contact_strains_percent": [5.1, 1.1], "area_angstrom2": 80.1, "formula": "Be39Ir64Te45V21", "electron_barrier_eV": 1.96, "hole_barrier_eV": 0.45, "interface_energy_J_per_m2": 1.8, "rough_electron_barriers_at_the_semiconductors_upper_and_lower_faces_from_the_field_in_its_middle_eV": [2.26, 1.66], "k_mesh": [6, 2, 1], "largest_force_eV_per_angstrom": 0.096, "relaxation_settled": true, "thickest_mixed_layer_angstrom": 0.8, "contact_atoms": 85, "contact_atoms_over_3.6_angstrom_from_the_semiconductors": 60, "structure_from_the_learned_potential": {"lattice_angstrom": [[4.002, 4.002, 0.0], [-12.007, 8.005, 0.0], [5.225, -0.512, 39.987]], "species": ["V", "V", "V", "Ir", "Ir", "Ir", "Ir", "Ir", "Ir", "Ir", "Ir", "Ir", "Ir", "Ir", "Ir", "Ir", "Ir", "V", "V", "Ir", "Ir", "V", "Ir", "Ir", "Be", "Be", "Be", "Te", "Te", "Te", "Te", "Te", "Ir", "Be", "Be", "Te", "Te", "Te", "Te", "Te", "Be", "Be", "Be", "Be", "Be", "Te", "Te", "Te", "Te", "Te", "Be", "Be", "Be", "Be", "Be", "Te", "Te", "Te", "Te", "Te", "Be", "Be", "Be", "Be", "Be", "Te", "Te", "Te", "Te", "Te", "Be", "Be", "Be", "Be", "Be", "Te", "Te", "Te", "Te", "Te", "Be", "Be", "Be", "Be", "Be", "Te", "Te", "Te", "Te", "Te", "Be", "Be", "Be", "Be", "Be", "Te", "Te", "Te", "Te", "Te", "Be", "Be", "Be", "Te", "Te", "Te", "Te", "Te", "Be", "V", "V", "Ir", "Ir", "Ir", "Ir", "Ir", "Ir", "V", "Ir", "Ir", "Ir", "Ir", "Ir", "Ir", "Ir", "Ir", "Ir", "Ir", "Ir", "Ir", "V", "V", "V", "V", "V", "V", "Ir", "Ir", "Ir", "Ir", "Ir", "Ir", "Ir", "Ir", "Ir", "V", "V", "V", "Ir", "Ir", "Ir", "Ir", "Ir", "Ir", "Ir", "Ir", "Ir", "V", "V", "V", "Ir", "Ir", "Ir", "Ir", "Ir", "Ir", "Ir", "Ir", "Ir"], "cartesian_positions_angstrom": [[-6.215, 10.043, -15.794], [-4.896, 4.691, -15.747], [0.492, 3.411, -15.745], [-8.133, 8.176, -15.801], [-2.757, 6.873, -15.787], [-5.475, 7.509, -15.78], [-10.836, 8.868, -15.768], [-1.484, 1.476, -15.751], [-0.13, 6.186, -15.749], [-7.52, 5.492, -15.753], [-8.827, 10.813, -15.726], [-2.188, 4.179, -15.718], [-4.324, 6.264, -13.759], [0.963, 4.94, -13.682], [-0.991, 3.029, -13.672], [-9.764, 7.625, -13.704], [-6.343, 4.35, -13.638], [-6.997, 7.064, -13.741], [-1.698, 5.682, -13.705], [1.609, 2.313, -13.568], [-7.709, 9.592, -13.572], [-0.334, 0.384, -13.628], [-5.02, 8.966, -13.514], [-3.683, 3.63, -13.48], [-5.036, 7.22, -11.922], [-6.157, 10.366, -11.968], [-8.664, 8.128, -11.906], [-7.354, 5.598, -11.45], [-0.126, 2.015, -11.451], [-8.764, 10.652, -11.386], [0.229, 5.871, -11.319], [-3.484, 5.4, -11.403], [-6.65, 8.378, -11.198], [-1.714, 5.951, -9.784], [-1.957, 1.963, -9.662], [-10.041, 7.598, -8.549], [-6.141, 8.592, -8.653], [-1.93, 8.031, -8.592], [2.005, 3.918, -8.434], [-1.928, 3.987, -8.382], [-3.938, 8.057, -7.21], [-8.093, 8.036, -7.135], [-11.992, 7.951, -7.074], [-4.039, 4.007, -7.063], [0.076, 3.997, -6.981], [0.026, 1.961, -5.65], [-7.97, 6.019, -5.71], [-8.035, 9.978, -5.634], [0.005, 6.021, -5.63], [-4.031, 6.055, -5.721], [-6.004, 10.006, -4.245], [-2.001, 6.004, -4.245], [-6.004, 6.004, -4.245], [2.001, 2.001, -4.245], [-2.001, 2.001, -4.245], [-10.006, 8.005, -2.83], [-2.001, 8.005, -2.83], [-6.004, 8.005, -2.83], [2.001, 4.002, -2.83], [-2.001, 4.002, -2.83], [-4.002, 8.005, -1.415], [0.0, 4.002, -1.415], [-4.002, 4.002, -1.415], [-8.005, 8.005, -1.415], [4.002, 4.002, -1.415], [-8.005, 6.004, 0.0], [0.0, 6.004, 0.0], [-4.002, 6.004, 0.0], [-8.005, 10.006, 0.0], [0.0, 2.001, 0.0], [-2.001, 6.004, 1.415], [2.001, 2.001, 1.415], [-2.001, 2.001, 1.415], [-6.004, 6.004, 1.415], [-6.004, 10.006, 1.415], [-2.001, 8.005, 2.83], [2.001, 4.002, 2.83], [-2.001, 4.002, 2.83], [-6.004, 8.005, 2.83], [-10.006, 8.005, 2.83], [0.0, 4.002, 4.245], [-8.005, 8.005, 4.245], [4.002, 4.002, 4.245], [-4.002, 4.002, 4.245], [-4.002, 8.005, 4.245], [0.033, 5.998, 5.61], [-8.047, 9.983, 5.736], [0.036, 1.98, 5.694], [-3.994, 6.019, 5.597], [-8.054, 6.022, 5.659], [-1.975, 6.026, 6.942], [-6.007, 6.118, 6.968], [-1.986, 1.896, 7.048], [-6.043, 10.02, 7.204], [-10.046, 9.941, 7.312], [-5.928, 4.071, 8.293], [-2.022, 4.034, 8.334], [-6.039, 7.97, 8.499], [-10.152, 7.845, 8.812], [2.064, 4.03, 8.585], [-3.95, 8.042, 9.551], [-0.031, 4.231, 9.642], [-3.976, 4.194, 9.715], [-0.151, 6.243, 11.062], [-3.686, 6.185, 11.171], [-7.715, 5.943, 11.136], [-8.24, 9.271, 11.195], [-0.049, 2.505, 11.399], [-6.389, 11.248, 11.513], [-1.861, 6.52, 13.278], [-7.215, 7.796, 13.325], [-9.823, 8.634, 13.262], [-5.23, 9.897, 13.275], [-7.871, 10.69, 13.313], [-1.239, 3.873, 13.375], [1.515, 3.279, 13.396], [-6.592, 5.168, 13.375], [-0.663, 1.049, 13.486], [-4.62, 7.254, 13.389], [-3.863, 4.547, 13.398], [0.818, 5.939, 13.438], [-8.749, 7.477, 15.432], [-0.789, 5.434, 15.477], [-5.428, 4.077, 15.477], [-6.768, 9.456, 15.447], [-11.35, 8.176, 15.514], [-0.062, 2.794, 15.513], [-6.108, 6.759, 15.497], [-3.44, 6.123, 15.499], [1.899, 4.803, 15.558], [-2.736, 3.478, 15.478], [-4.072, 8.796, 15.455], [-9.445, 10.128, 15.511], [-6.376, 10.885, 17.69], [-5.05, 5.565, 17.673], [0.273, 4.234, 17.716], [3.082, 3.678, 17.69], [-7.666, 6.345, 17.658], [-2.296, 5.017, 17.683], [-8.291, 9.012, 17.664], [-2.958, 7.682, 17.663], [-1.599, 2.354, 17.701], [1.053, 1.694, 17.686], [-5.645, 8.339, 17.653], [-0.296, 6.992, 17.682], [-7.227, 7.82, 19.848], [-1.893, 6.485, 19.849], [-0.566, 1.143, 19.872], [-9.842, 8.547, 19.862], [-4.519, 7.213, 19.846], [0.83, 5.882, 19.858], [-5.171, 9.893, 19.853], [-3.837, 4.56, 19.851], [1.52, 3.24, 19.858], [-7.847, 10.554, 19.868], [-6.52, 5.234, 19.848], [-1.18, 3.901, 19.876], [-4.125, 8.688, 21.992], [-2.788, 3.354, 21.98], [-9.448, 10.01, 21.984], [-6.731, 9.416, 22.022], [-5.385, 4.088, 22.014], [-0.019, 2.751, 22.026], [-6.047, 6.769, 22.059], [-0.706, 5.438, 22.055], [-11.386, 8.099, 22.064], [-8.715, 7.424, 22.046], [-3.388, 6.095, 22.038], [1.961, 4.782, 22.036]]}, "structure_relaxed_in_r2scan": {"lattice_angstrom": [[4.002, 4.002, 0.0], [-12.007, 8.005, 0.0], [5.276, -0.566, 39.927]], "species": ["V", "V", "V", "Ir", "Ir", "Ir", "Ir", "Ir", "Ir", "Ir", "Ir", "Ir", "Ir", "Ir", "Ir", "Ir", "Ir", "V", "V", "Ir", "Ir", "V", "Ir", "Ir", "Be", "Be", "Be", "Te", "Te", "Te", "Te", "Te", "Ir", "Be", "Be", "Te", "Te", "Te", "Te", "Te", "Be", "Be", "Be", "Be", "Be", "Te", "Te", "Te", "Te", "Te", "Be", "Be", "Be", "Be", "Be", "Te", "Te", "Te", "Te", "Te", "Be", "Be", "Be", "Be", "Be", "Te", "Te", "Te", "Te", "Te", "Be", "Be", "Be", "Be", "Be", "Te", "Te", "Te", "Te", "Te", "Be", "Be", "Be", "Be", "Be", "Te", "Te", "Te", "Te", "Te", "Be", "Be", "Be", "Be", "Be", "Te", "Te", "Te", "Te", "Te", "Be", "Be", "Be", "Te", "Te", "Te", "Te", "Te", "Be", "V", "V", "Ir", "Ir", "Ir", "Ir", "Ir", "Ir", "V", "Ir", "Ir", "Ir", "Ir", "Ir", "Ir", "Ir", "Ir", "Ir", "Ir", "Ir", "Ir", "V", "V", "V", "V", "V", "V", "Ir", "Ir", "Ir", "Ir", "Ir", "Ir", "Ir", "Ir", "Ir", "V", "V", "V", "Ir", "Ir", "Ir", "Ir", "Ir", "Ir", "Ir", "Ir", "Ir", "V", "V", "V", "Ir", "Ir", "Ir", "Ir", "Ir", "Ir", "Ir", "Ir", "Ir"], "cartesian_positions_angstrom": [[-6.197, 10.031, -15.766], [-4.884, 4.685, -15.737], [0.565, 3.431, -15.692], [-8.148, 8.136, -15.801], [-2.758, 6.859, -15.773], [-5.519, 7.499, -15.768], [-10.884, 8.859, -15.747], [-1.51, 1.434, -15.748], [-0.179, 6.192, -15.739], [-7.555, 5.475, -15.76], [-8.874, 10.795, -15.73], [-2.254, 4.155, -15.708], [-4.314, 6.241, -13.772], [0.948, 4.962, -13.676], [-1.002, 3.025, -13.713], [-9.756, 7.612, -13.729], [-6.36, 4.381, -13.656], [-7.054, 7.036, -13.742], [-1.708, 5.701, -13.705], [1.61, 2.32, -13.531], [-7.702, 9.578, -13.621], [-0.377, 0.401, -13.595], [-5.013, 8.965, -13.55], [-3.71, 3.62, -13.415], [-5.13, 7.181, -11.96], [-6.152, 10.353, -12.003], [-8.727, 8.146, -11.907], [-7.382, 5.608, -11.421], [-0.123, 2.069, -11.471], [-8.688, 10.591, -11.347], [0.277, 5.88, -11.294], [-3.549, 5.379, -11.388], [-6.693, 8.385, -11.192], [-1.715, 5.932, -9.84], [-1.942, 1.964, -9.632], [-10.047, 7.584, -8.479], [-6.142, 8.607, -8.63], [-1.944, 7.997, -8.589], [2.011, 3.919, -8.418], [-1.91, 3.991, -8.389], [-3.931, 8.042, -7.187], [-8.081, 8.028, -7.092], [-12.008, 7.96, -7.034], [-4.033, 4.001, -7.081], [0.078, 4.011, -6.977], [0.024, 1.977, -5.642], [-7.966, 6.002, -5.7], [-8.04, 9.981, -5.622], [0.008, 6.028, -5.631], [-4.032, 6.045, -5.72], [-6.004, 10.006, -4.245], [-2.001, 6.004, -4.245], [-6.004, 6.004, -4.245], [2.001, 2.001, -4.245], [-2.001, 2.001, -4.245], [-10.006, 8.005, -2.83], [-2.001, 8.005, -2.83], [-6.004, 8.005, -2.83], [2.001, 4.002, -2.83], [-2.001, 4.002, -2.83], [-4.002, 8.005, -1.415], [0.0, 4.002, -1.415], [-4.002, 4.002, -1.415], [-8.005, 8.005, -1.415], [4.002, 4.002, -1.415], [-8.005, 6.004, 0.0], [0.0, 6.004, 0.0], [-4.002, 6.004, 0.0], [-8.005, 10.006, 0.0], [0.0, 2.001, 0.0], [-2.001, 6.004, 1.415], [2.001, 2.001, 1.415], [-2.001, 2.001, 1.415], [-6.004, 6.004, 1.415], [-6.004, 10.006, 1.415], [-2.001, 8.005, 2.83], [2.001, 4.002, 2.83], [-2.001, 4.002, 2.83], [-6.004, 8.005, 2.83], [-10.006, 8.005, 2.83], [0.0, 4.002, 4.245], [-8.005, 8.005, 4.245], [4.002, 4.002, 4.245], [-4.002, 4.002, 4.245], [-4.002, 8.005, 4.245], [0.032, 6.001, 5.605], [-8.051, 9.989, 5.739], [0.035, 1.981, 5.686], [-3.989, 6.022, 5.594], [-8.048, 6.03, 5.662], [-1.974, 6.038, 6.94], [-5.994, 6.117, 6.962], [-1.991, 1.91, 7.031], [-6.034, 10.018, 7.194], [-10.056, 9.973, 7.276], [-5.923, 4.08, 8.302], [-2.016, 4.041, 8.31], [-6.028, 7.976, 8.481], [-10.226, 7.865, 8.831], [2.054, 4.036, 8.559], [-3.942, 8.045, 9.554], [-0.044, 4.258, 9.624], [-3.961, 4.188, 9.713], [-0.137, 6.232, 11.044], [-3.664, 6.18, 11.182], [-7.714, 5.912, 11.148], [-8.243, 9.261, 11.213], [-0.137, 2.537, 11.366], [-6.517, 11.367, 11.496], [-1.852, 6.51, 13.256], [-7.154, 7.872, 13.362], [-9.804, 8.594, 13.297], [-5.247, 9.853, 13.285], [-7.896, 10.652, 13.356], [-1.252, 3.881, 13.384], [1.484, 3.256, 13.364], [-6.592, 5.171, 13.384], [-0.617, 1.08, 13.471], [-4.624, 7.224, 13.406], [-3.885, 4.532, 13.404], [0.832, 5.915, 13.426], [-8.737, 7.434, 15.434], [-0.758, 5.434, 15.483], [-5.45, 4.039, 15.469], [-6.776, 9.403, 15.457], [-11.359, 8.147, 15.5], [-0.056, 2.764, 15.505], [-6.138, 6.717, 15.506], [-3.421, 6.082, 15.484], [1.92, 4.752, 15.515], [-2.769, 3.433, 15.421], [-4.079, 8.789, 15.401], [-9.459, 10.129, 15.442], [-6.256, 10.992, 17.682], [-4.936, 5.667, 17.655], [0.382, 4.315, 17.682], [3.073, 3.629, 17.659], [-7.662, 6.298, 17.654], [-2.284, 4.98, 17.656], [-8.317, 8.956, 17.664], [-2.985, 7.62, 17.652], [-1.629, 2.29, 17.671], [1.025, 1.636, 17.682], [-5.662, 8.288, 17.662], [-0.311, 6.963, 17.663], [-7.157, 7.848, 19.814], [-1.843, 6.483, 19.801], [-0.511, 1.143, 19.827], [-9.848, 8.504, 19.846], [-4.529, 7.172, 19.829], [0.833, 5.844, 19.833], [-5.184, 9.818, 19.826], [-3.831, 4.506, 19.81], [1.53, 3.191, 19.825], [-7.843, 10.509, 19.835], [-6.517, 5.173, 19.819], [-1.171, 3.848, 19.824], [-4.007, 8.747, 21.955], [-2.672, 3.4, 21.928], [-9.332, 10.078, 21.964], [-6.731, 9.353, 21.983], [-5.368, 4.028, 21.962], [-0.029, 2.682, 21.964], [-6.037, 6.688, 22.026], [-0.706, 5.353, 22.0], [-11.388, 8.018, 22.03], [-8.699, 7.364, 21.995], [-3.379, 6.032, 21.986], [1.968, 4.723, 21.998]]}}], "notes_on_the_results": {"notes": ["in cell 4 the two interfaces together are rich in the semiconductor's anions, as the search could choose among a face's endings and add atoms; a real contact with fewer to draw on could have another barrier", "the chemical potentials given are in the middle of the range that the two crystals allow; the search could add or remove atoms at those, as if from a reservoir, and the interface energy includes what that gained; had the two crystals been their only source, with pure elements left over, the same cells would give about 2.0 J/m², or less if those elements reacted in turn", "at hole barriers under 0.00 eV the Fermi level is inside r²SCAN's own valence band, whose holes may hold the barrier up"]}, "run_times": ["structure search with the learned potential PET-MAD, 7 runs (120 to 205 atoms): 418 to 1,323 s each on 16 vCPUs (AMD EPYC, Intel Xeon).", "r²SCAN relaxation in our DFT code, 4 runs (120 to 169 atoms): 155 to 339 s each on 16 vCPUs (AMD EPYC).", "r²SCAN single point in our DFT code (120 atoms): 1,085 s on 16 vCPUs (Intel Xeon).", "r²SCAN single point in our DFT code (136 atoms): 139 s on 16 vCPUs (AMD EPYC).", "r²SCAN single point in our DFT code, 2 runs (168 to 169 atoms): 169 to 173 s each on 60 vCPUs (AMD EPYC)."]}